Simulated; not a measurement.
{"formula": "La2Ni3AlGe4", "space_group": "P-4m2", "property": "orbital make-up of the electronic states", "method": {"name": "r²SCAN, with Löwdin's projections of the states", "program": "our DFT code", "known_error": "In our tests on 61 crystals, our DFT code and VASP agreed within 0.05 eV on a centre and 1 point on a share nine times in ten, but another choice of orbitals often changes a share by 10 to 60% of itself, and typically moves a centre by 0.1 eV, or by 0.3 for an early metal's d and 0.7 for a metal's p."}, "notes": ["Our DFT code projects the states on free atoms' orbitals, made orthogonal by Löwdin's method, and our own script averages over energy, so counts and shares are approximate.", "A shell's centre is the mean energy of the middle 80% of its filled states, over all its element's atoms, and its marks are the means around their 10% and 90% points. Its count includes its share of the bonds, so a formally empty shell has one too.", "Energies are from the Fermi level, and states are counted down to −12 eV, or −17 for La 5d, Al 3p, Ge 4s and Ge 4p. A shell may have gaps between its marks, so its centre is a mean and needn't be a level. Weight in a distant band can pull a mark far out, and the centre too.", "Densities of states are of both spins, and are converged to about 5%, except beside narrow peaks and in dips. Those at the Fermi level are averaged over about 0.1 eV, so beside a steep edge they take in its tail.", "The rest of the states lies in shells that aren't named, such as most elements' outer s, or in no orbital, as between the atoms. Most metals' empty p shells aren't projected on, so their neighbours' counts and shares take in part of that weight.", "The d shell of La is wide enough to take in part of the neighbours' states, so its weight in the filled states and at the Fermi level can be too high.", "The f shell of La is empty in the free atom, so its count is mixed in from other states, and its weight in the filled states and at the Fermi level depends much on the projection."], "structure": {"cell": {"a": 4.166, "c": 10.186}, "sites": [["La", "2g", 0, 0.5, 0.2612], ["Ni", "1a", 0, 0, 0], ["Ni", "2g", 0, 0.5, 0.6181], ["Al", "1b", 0.5, 0.5, 0], ["Ge", "1c", 0.5, 0.5, 0.5], ["Ge", "1d", 0, 0, 0.5], ["Ge", "2g", 0, 0.5, 0.856]], "relaxed_in": "r²SCAN", "starting_structure": "a calculated one from the Alexandria database"}, "values": {"filled_shells": {"La 5d": {"electrons_per_atom": 2.3, "centre_eV": -2.87, "lower_mark_eV": -8.4, "upper_mark_eV": -0.5}, "La 4f": {"electrons_per_atom": 0.2, "centre_eV": -1.84, "lower_mark_eV": -5.3, "upper_mark_eV": -0.3}, "Ni 3d": {"electrons_per_atom": 8.9, "centre_eV": -1.98, "lower_mark_eV": -3.3, "upper_mark_eV": -0.9}, "Al 3p": {"electrons_per_atom": 2.1, "centre_eV": -4.47, "lower_mark_eV": -9.5, "upper_mark_eV": -1.2}, "Ge 4s": {"electrons_per_atom": 1.3, "centre_eV": -8.94, "lower_mark_eV": -10.7, "upper_mark_eV": -4.3}, "Ge 4p": {"electrons_per_atom": 3.0, "centre_eV": -3.3, "lower_mark_eV": -6.8, "upper_mark_eV": -0.9}}, "states_at_the_fermi_level_per_eV_per_atom": 0.42, "mean_states_per_eV_per_atom_in_ranges_from_the_fermi_level": {"−1.5 to 0 eV": 0.84, "−0.3 to 0 eV": 0.41, "0 to 0.3 eV": 0.41, "0 to 1.5 eV": 0.32}, "shares_at_the_fermi_level_percent": {"Ni 3d": 35, "Ge 4p": 26, "La 5d": 21, "Ge 4s": 4, "La 4f": 4, "Al 3p": 2, "the rest": 7}, "states_at_the_fermi_level_per_eV_per_atom_of_its_element": {"La 5d": 0.44, "La 4f": 0.091, "Ni 3d": 0.5, "Al 3p": 0.1, "Ge 4s": 0.046, "Ge 4p": 0.27}}, "ground_state": {"method": "r²SCAN", "program": "our DFT code", "energy_above_hull_meV_per_atom": 71, "magnetic_order": "none"}, "notes_on_the_results": {"notes": ["Within 1.5 eV of the Fermi level the density of states, per eV and atom and averaged over about 0.1 eV, is highest (1.48) at −1.40 eV. It stays above half of that from −2.23 to −0.73 eV, which reaches beyond those 1.5 eV. Within 1.5 eV of the Fermi level it is lowest (0.24) at +0.90 eV."]}, "run_times": {"this_property": ["Our DFT code, r²SCAN single point with density of states (10 atoms, 324 k-points, 1,792-point k-mesh for the density of states): 34 s on 16 vCPUs (AMD EPYC)."]}}